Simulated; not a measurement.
{"formula": "SrPtZn2Al", "space_group": "Imm2", "property": "Bader charges", "method": {"name": "r²SCAN, with Bader's analysis of the density", "program": "our DFT code", "known_error": "In our tests on over 100 crystals, our DFT code's and VASP's mean charges of an element differed by 0.01 e in the median, and by about 0.3 e at most, in perchlorates, where our DFT code's match a calculation with all the electrons."}, "notes": ["Sites are numbered by element in the order of the structure's list, and are given only where an element's atoms differ by 0.05 e or more.", "A Bader charge is not an oxidation state: in a salt it's usually smaller, and in an alloy it also counts how the atoms share the space.", "Our own script averages the atoms' charges, and gives any maximum of the density on a bond between two like atoms of a non-metal or metalloid to those atoms.", "Electrons between the atoms, as in an electride, count as an atom's unless the density has a maximum there.", "The values leave out spin–orbit coupling."], "values": {"mean_charges_e": {"Sr": 1.4, "Pt": -2.1, "Zn": -0.26, "Al": 1.22}, "charges_of_unlike_sites_e": {"Zn1": -0.58, "Zn2": 0.07}, "mean_basin_volumes_Å3": {"Sr": 18.5, "Pt": 31.4, "Zn": 19.1, "Al": 12.4}}, "structure": {"cell": {"a": 4.194, "b": 4.383, "c": 10.945}, "sites": [["Sr", "2a", 0, 0, 0], ["Pt", "2a", 0, 0, 0.3782], ["Zn", "2a", 0, 0, 0.6133], ["Zn", "2b", 0, 0.5, 0.2532], ["Al", "2b", 0, 0.5, 0.7554]], "relaxed_in": "r²SCAN", "starting_structure": "a calculated one from the Alexandria database"}, "ground_state": {"method": "r²SCAN", "program": "our DFT code", "energy_above_hull_meV_per_atom": 71, "magnetic_order": "none"}, "run_times": {"this_property": ["Our DFT code, r²SCAN single point with Bader charges (5 atoms, 864 k-points): 25 s on 4 vCPUs (AMD EPYC)."]}}